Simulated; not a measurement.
{"series": "Wet etching by peracetic acid, as an oxidant, with 3 further water molecules: Si–GeH₃, with H or F on the centre", "what_changes": "the number of F groups on the centre", "about": "These values are gathered from the members' own records, and the series may have further members that aren't given here. A pair of members is compared in the methods that have both. The methods disagree on it if two put it in opposite orders, each by more than any stated margin, and it's otherwise too close to tell if one is within that margin. Signs are counted likewise. A percentage is null where the mean size is within the margin. Agreement between methods doesn't show that they're right.", "quantities": [{"quantity": "the free-energy barrier at 25 °C, in kJ/mol, as the largest rise from the separate reactants, their complex or an intermediate", "methods_and_checks": ["Each cluster is a free molecule, whose name gives the bond that breaks after a dash, or as atoms 1 and 2 of its SMILES, and one step's rate isn't a film's etch rate. The functionals' values are def2-TZVPD single points by PySCF 2.15.1, in SMD water unless another continuum is named, on B3LYP-D4's structures, which a learned potential proposed, and with B3LYP-D4's vibrations. Any CCSD(T) is Psi4 1.11's DLPNO, with MP2's correction to the basis limit and ωB97M-V's solvation. The separate reactants are the cluster alone, and the etchant with its waters, each at 1 mol/L but for water, which is pure. Every method's barrier is along the path whose top is the lowest found by ωB97M-V, though it may start from a minimum beside that path, and every method's highest free energy is on that same path, which needn't be the lowest by the other methods. These calculations missed their check against measurements. ωB97M-V's barriers are 13 kJ/mol (17%) off on average for molecules in water, and order 49 of 53 clearly different pairs rightly, but its differences are about as far off as the measured ones are large. Against films' etch rates it's 27 kJ/mol (30%) off for Si, Ge and their compounds, and 44 (54%) too low for metals' oxides. It orders only 24 of 35 clear pairs of films rightly, and wrongly makes nitride faster than silica in dilute HF, and Ge slower than Si in H₂O₂.", "In our oxidations by peroxides, ωB97M-V is on average 14 kJ/mol (about 12% of the barrier) above CCSD(T) at 100 highest saddles whose O–O is over 1.7 Å, by up to 49, but on average level with it at 292 shorter ones. So a barrier with a long O–O is probably too high, and its choice between two mechanisms with unlike O–O lengths is unreliable.", "The products' complex is the lowest oxidised form that was found, which may lie further steps beyond the last saddle."], "members": [{"member": "SiH₃–GeH₃", "note": "Oxidation in one step.", "ωB97M-V": 114.9, "PBE0-D3(BJ)": 100.8, "r²SCAN-D4": 73.4, "LC-ωPBE-D3(BJ)": 133.1, "ωB97M-V in C-PCM": 129.5}, {"member": "SiH₂F–GeH₃", "note": "Oxidation in several steps.", "ωB97M-V": 73.2, "PBE0-D3(BJ)": 59.1, "r²SCAN-D4": 30.4, "LC-ωPBE-D3(BJ)": 90.3, "ωB97M-V in C-PCM": 83.3}, {"member": "SiHF₂–GeH₃", "note": "Oxidation in several steps.", "ωB97M-V": 48.9, "PBE0-D3(BJ)": 40.3, "r²SCAN-D4": 24.5, "LC-ωPBE-D3(BJ)": 64.1, "ωB97M-V in C-PCM": 60.7}, {"member": "SiF₃–GeH₃", "note": "Oxidation in several steps.", "ωB97M-V": 49.5, "PBE0-D3(BJ)": 35.6, "r²SCAN-D4": 26.6, "LC-ωPBE-D3(BJ)": 65.7, "ωB97M-V in C-PCM": 61.5}], "agreement": {"margin": 4.0, "all methods": {"on_each_member's_sign": {"agree": 4, "disagree": 0}, "on_each_pair's_order": {"agree": 4, "disagree": 0, "too_close_to_tell": 2}}, "PBE0-D3(BJ) against ωB97M-V": {"on_each_member's_sign": {"agree": 4, "disagree": 0}, "on_each_pair's_order": {"agree": 5, "disagree": 0, "too_close_to_tell": 1}, "mean_difference": -12.7, "mean_absolute_difference_as_percent_of_the_mean_size": 17.7, "mean_absolute_difference_in_changes_between_members_as_percent_of_their_mean_size": 7.5}, "r²SCAN-D4 against ωB97M-V": {"on_each_member's_sign": {"agree": 4, "disagree": 0}, "on_each_pair's_order": {"agree": 4, "disagree": 0, "too_close_to_tell": 2}, "mean_difference": -32.9, "mean_absolute_difference_as_percent_of_the_mean_size": 45.9, "mean_absolute_difference_in_changes_between_members_as_percent_of_their_mean_size": 34.6}, "LC-ωPBE-D3(BJ) against ωB97M-V": {"on_each_member's_sign": {"agree": 4, "disagree": 0}, "on_each_pair's_order": {"agree": 5, "disagree": 0, "too_close_to_tell": 1}, "mean_difference": 16.7, "mean_absolute_difference_as_percent_of_the_mean_size": 23.3, "mean_absolute_difference_in_changes_between_members_as_percent_of_their_mean_size": 4.5}, "ωB97M-V in C-PCM against ωB97M-V": {"on_each_member's_sign": {"agree": 4, "disagree": 0}, "on_each_pair's_order": {"agree": 5, "disagree": 0, "too_close_to_tell": 1}, "mean_difference": 12.1, "mean_absolute_difference_as_percent_of_the_mean_size": 16.9, "mean_absolute_difference_in_changes_between_members_as_percent_of_their_mean_size": 6.2}}}, {"quantity": "the path's highest free energy above the separate reactants at 25 °C, in kJ/mol", "methods_and_checks": ["Each cluster is a free molecule, whose name gives the bond that breaks after a dash, or as atoms 1 and 2 of its SMILES, and one step's rate isn't a film's etch rate. The functionals' values are def2-TZVPD single points by PySCF 2.15.1, in SMD water unless another continuum is named, on B3LYP-D4's structures, which a learned potential proposed, and with B3LYP-D4's vibrations. Any CCSD(T) is Psi4 1.11's DLPNO, with MP2's correction to the basis limit and ωB97M-V's solvation. The separate reactants are the cluster alone, and the etchant with its waters, each at 1 mol/L but for water, which is pure. Every method's barrier is along the path whose top is the lowest found by ωB97M-V, though it may start from a minimum beside that path, and every method's highest free energy is on that same path, which needn't be the lowest by the other methods. These calculations missed their check against measurements. ωB97M-V's barriers are 13 kJ/mol (17%) off on average for molecules in water, and order 49 of 53 clearly different pairs rightly, but its differences are about as far off as the measured ones are large. Against films' etch rates it's 27 kJ/mol (30%) off for Si, Ge and their compounds, and 44 (54%) too low for metals' oxides. It orders only 24 of 35 clear pairs of films rightly, and wrongly makes nitride faster than silica in dilute HF, and Ge slower than Si in H₂O₂.", "In our oxidations by peroxides, ωB97M-V is on average 14 kJ/mol (about 12% of the barrier) above CCSD(T) at 100 highest saddles whose O–O is over 1.7 Å, by up to 49, but on average level with it at 292 shorter ones. So a barrier with a long O–O is probably too high, and its choice between two mechanisms with unlike O–O lengths is unreliable.", "The products' complex is the lowest oxidised form that was found, which may lie further steps beyond the last saddle."], "members": [{"member": "SiH₃–GeH₃", "ωB97M-V": 114.9, "PBE0-D3(BJ)": 100.8, "r²SCAN-D4": 73.4, "LC-ωPBE-D3(BJ)": 133.1, "ωB97M-V in C-PCM": 129.5}, {"member": "SiH₂F–GeH₃", "ωB97M-V": 73.2, "PBE0-D3(BJ)": 59.1, "r²SCAN-D4": 30.4, "LC-ωPBE-D3(BJ)": 90.3, "ωB97M-V in C-PCM": 83.3}, {"member": "SiHF₂–GeH₃", "ωB97M-V": 48.9, "PBE0-D3(BJ)": 40.3, "r²SCAN-D4": 24.5, "LC-ωPBE-D3(BJ)": 64.1, "ωB97M-V in C-PCM": 60.7}, {"member": "SiF₃–GeH₃", "ωB97M-V": 49.5, "PBE0-D3(BJ)": 35.6, "r²SCAN-D4": 26.6, "LC-ωPBE-D3(BJ)": 65.7, "ωB97M-V in C-PCM": 61.5}], "agreement": {"margin": 4.0, "all methods": {"on_each_member's_sign": {"agree": 4, "disagree": 0}, "on_each_pair's_order": {"agree": 4, "disagree": 0, "too_close_to_tell": 2}}, "PBE0-D3(BJ) against ωB97M-V": {"on_each_member's_sign": {"agree": 4, "disagree": 0}, "on_each_pair's_order": {"agree": 5, "disagree": 0, "too_close_to_tell": 1}, "mean_difference": -12.7, "mean_absolute_difference_as_percent_of_the_mean_size": 17.7, "mean_absolute_difference_in_changes_between_members_as_percent_of_their_mean_size": 7.5}, "r²SCAN-D4 against ωB97M-V": {"on_each_member's_sign": {"agree": 4, "disagree": 0}, "on_each_pair's_order": {"agree": 4, "disagree": 0, "too_close_to_tell": 2}, "mean_difference": -32.9, "mean_absolute_difference_as_percent_of_the_mean_size": 45.9, "mean_absolute_difference_in_changes_between_members_as_percent_of_their_mean_size": 34.6}, "LC-ωPBE-D3(BJ) against ωB97M-V": {"on_each_member's_sign": {"agree": 4, "disagree": 0}, "on_each_pair's_order": {"agree": 5, "disagree": 0, "too_close_to_tell": 1}, "mean_difference": 16.7, "mean_absolute_difference_as_percent_of_the_mean_size": 23.3, "mean_absolute_difference_in_changes_between_members_as_percent_of_their_mean_size": 4.5}, "ωB97M-V in C-PCM against ωB97M-V": {"on_each_member's_sign": {"agree": 4, "disagree": 0}, "on_each_pair's_order": {"agree": 5, "disagree": 0, "too_close_to_tell": 1}, "mean_difference": 12.1, "mean_absolute_difference_as_percent_of_the_mean_size": 16.9, "mean_absolute_difference_in_changes_between_members_as_percent_of_their_mean_size": 6.2}}}, {"quantity": "the free energy of the whole reaction with the neutral reagent, between separate molecules with no explicit water at 25 °C, in kJ/mol", "methods_and_checks": ["Each cluster is a free molecule, whose name gives the bond that breaks after a dash, or as atoms 1 and 2 of its SMILES, and one step's rate isn't a film's etch rate. The functionals' values are def2-TZVPD single points by PySCF 2.15.1, in SMD water unless another continuum is named, on B3LYP-D4's structures, which a learned potential proposed, and with B3LYP-D4's vibrations. Any CCSD(T) is Psi4 1.11's DLPNO, with MP2's correction to the basis limit and ωB97M-V's solvation. The separate reactants are the cluster alone, and the etchant with its waters, each at 1 mol/L but for water, which is pure.", "Against eight measured equilibria, ωB97M-V's net reactions are 28 kJ/mol (109%) too favourable for the four in which HF replaces a borate's OH, and 6 (47%) off on average for the rest."], "members": [{"member": "SiH₃–GeH₃", "ωB97M-V": -430.6, "PBE0-D3(BJ)": -406.8, "r²SCAN-D4": -410.4, "LC-ωPBE-D3(BJ)": -424.8, "CCSD(T)": -434.7, "ωB97M-V in C-PCM": -425.8}, {"member": "SiH₂F–GeH₃", "ωB97M-V": -468.2, "PBE0-D3(BJ)": -444.7, "r²SCAN-D4": -449.0, "LC-ωPBE-D3(BJ)": -462.1, "CCSD(T)": -472.8, "ωB97M-V in C-PCM": -463.9}, {"member": "SiHF₂–GeH₃", "ωB97M-V": -483.2, "PBE0-D3(BJ)": -460.5, "r²SCAN-D4": -465.4, "LC-ωPBE-D3(BJ)": -477.2, "CCSD(T)": -488.7, "ωB97M-V in C-PCM": -479.6}, {"member": "SiF₃–GeH₃", "ωB97M-V": -471.3, "PBE0-D3(BJ)": -450.4, "r²SCAN-D4": -455.8, "LC-ωPBE-D3(BJ)": -466.1, "CCSD(T)": -479.2, "ωB97M-V in C-PCM": -468.8}], "agreement": {"margin": 4.0, "all methods": {"on_each_member's_sign": {"agree": 4, "disagree": 0}, "on_each_pair's_order": {"agree": 5, "disagree": 0, "too_close_to_tell": 1}}, "PBE0-D3(BJ) against ωB97M-V": {"on_each_member's_sign": {"agree": 4, "disagree": 0}, "on_each_pair's_order": {"agree": 5, "disagree": 0, "too_close_to_tell": 1}, "mean_difference": 22.7, "mean_absolute_difference_as_percent_of_the_mean_size": 4.9, "mean_absolute_difference_in_changes_between_members_as_percent_of_their_mean_size": 5.9}, "r²SCAN-D4 against ωB97M-V": {"on_each_member's_sign": {"agree": 4, "disagree": 0}, "on_each_pair's_order": {"agree": 5, "disagree": 0, "too_close_to_tell": 1}, "mean_difference": 18.2, "mean_absolute_difference_as_percent_of_the_mean_size": 3.9, "mean_absolute_difference_in_changes_between_members_as_percent_of_their_mean_size": 9.6}, "LC-ωPBE-D3(BJ) against ωB97M-V": {"on_each_member's_sign": {"agree": 4, "disagree": 0}, "on_each_pair's_order": {"agree": 5, "disagree": 0, "too_close_to_tell": 1}, "mean_difference": 5.77, "mean_absolute_difference_as_percent_of_the_mean_size": 1.2, "mean_absolute_difference_in_changes_between_members_as_percent_of_their_mean_size": 1.8}, "CCSD(T) against ωB97M-V": {"on_each_member's_sign": {"agree": 4, "disagree": 0}, "on_each_pair's_order": {"agree": 5, "disagree": 0, "too_close_to_tell": 1}, "mean_difference": -5.52, "mean_absolute_difference_as_percent_of_the_mean_size": 1.2, "mean_absolute_difference_in_changes_between_members_as_percent_of_their_mean_size": 7.6}, "ωB97M-V in C-PCM against ωB97M-V": {"on_each_member's_sign": {"agree": 4, "disagree": 0}, "on_each_pair's_order": {"agree": 5, "disagree": 0, "too_close_to_tell": 1}, "mean_difference": 3.8, "mean_absolute_difference_as_percent_of_the_mean_size": 0.8, "mean_absolute_difference_in_changes_between_members_as_percent_of_their_mean_size": 4.7}}}]}